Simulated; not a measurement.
{"formula": "Zn4Si2O7(OH)2·H2O", "space_group": "Imm2", "property": "band gap", "method": {"name": "HSE06, without phonons or spin–orbit coupling, but for the values that name the coupling", "program": "dft", "known_error": "In our tests on crystals other than halides to which it gave 4 to 6 eV, HSE06 missed 14 measured band gaps by 0.4 eV on average, nearly always too narrow, and 28 edges of absorption by as much, either way."}, "notes": ["HSE06's band edges were sought on its k-mesh, at points where the ground state's bands lie at or near their edges, and where its own levels pointed to a narrower gap. So a place that symmetry doesn't fix is usually taken from those bands, and is only rough.", "Coordinates of k are in the reciprocal axes of the conventional cell."], "values": {"band_gap_eV": 5.23, "gap_type": "indirect", "valence_top_at": "near k = (0, 0.86, 0.4)", "conduction_bottom_at": "Γ", "least_direct_gap_eV": 5.46, "least_direct_gap_at": "Γ", "band_gap_with_spin_orbit_eV": 5.23}, "structure": {"cell": {"a": 8.423, "b": 10.719, "c": 5.089}, "sites": [["Zn", "8e", 0.2029, 0.1623, 0], ["H", "4c", 0.3778, 0, 0.1736], ["H", "4c", 0.411, 0, 0.6481], ["Si", "4d", 0, 0.1465, 0.507], ["O", "2a", 0, 0, 0.5937], ["O", "2b", 0, 0.5, 0.027], ["O", "4c", 0.3041, 0, 0.0277], ["O", "4d", 0, 0.165, 0.1911], ["O", "8e", 0.16, 0.2061, 0.6343]], "relaxed_in": "r²SCAN", "starting_structure": "a calculated one from the Materials Project"}, "ground_state": {"method": "r²SCAN", "program": "dft", "energy_above_hull_meV_per_atom": 14, "band_gap_eV": 3.84, "magnetic_order": "none"}, "notes_on_the_results": {"notes": ["Spin–orbit coupling doesn't change the gap in r²SCAN on this structure, and so is taken not to change HSE06's.", "The remaining notes are on the crystal's structure and ground state.", "The crystal's relaxation began in space group Pnn2 with 40 atoms in the primitive cell, and ended within 0.03 Å of the higher symmetry of space group Imm2."]}, "run_times": {"this_property": ["HSE06 single point with band energies (20 atoms, 32 k-points, bands at 2 k-points): 24 s on 16 vCPUs (AMD EPYC).", "r²SCAN+SOC single point with band energies (20 atoms, 45 k-points, with a search for the band edges over many further k-points): 36 s on 16 vCPUs (AMD EPYC).", "Together these used 16 vCPU-minutes.", "Of these, the runs added for a study of the band edges with spin–orbit coupling (methods run: r²SCAN+SOC) used 9.6 vCPU-minutes.", "A calculation may also rest on runs that weren't added for it."]}}